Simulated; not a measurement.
{"formula": "C7H4N2O2S2", "space_group": "P2_1/c", "property": "Bader charges", "method": {"name": "r²SCAN+rVV10, with Bader's analysis of the density", "program": "our DFT code", "known_error": "In our tests on over 100 crystals, our DFT code's and VASP's mean charges of an element differed by 0.01 e in the median, and by about 0.3 e at most, in perchlorates, where our DFT code's match a calculation with all the electrons."}, "notes": ["Sites are numbered by element in the order of the structure's list, and are given only where an element's atoms differ by 0.05 e or more.", "A Bader charge is not an oxidation state: in a salt it's usually smaller, and in an alloy it also counts how the atoms share the space.", "Our own script averages the atoms' charges, and gives any maximum of the density on a bond between two like atoms of a non-metal or metalloid to those atoms.", "The remaining notes are on the crystal's structure and ground state.", "In a crystal of molecules, the gap in r²SCAN+rVV10 was typically 35 to 45% narrower than by G₀W₀ in our tests."], "caution": "The crystal's structure or ground state is in some doubt; see the notes after the results.", "values": {"mean_charges_e": {"C": 0.09, "H": 0.22, "O": -0.49, "N": -0.49, "S": 0.22}, "charges_of_unlike_sites_e": {"C1": 0.24, "C2": 0.02, "C3": 0.03, "C4": 0.04, "C5": 0.06, "C6": 0.44, "C7": -0.19, "H1": 0.09, "H2": 0.17, "H3": 0.13, "H4": 0.49, "N1": 0.35, "N2": -1.34, "S1": 0.05, "S2": 0.39}, "mean_basin_volumes_Å3": {"C": 9.7, "H": 5.1, "O": 16.9, "N": 10.3, "S": 26.8}}, "structure": {"cell": {"a": 3.806, "b": 25.728, "c": 8.79, "beta": 113.51}, "sites": [["C", "4e", 0.129, 0.168, 0.3615], ["C", "4e", 0.1113, 0.1215, 0.4398], ["C", "4e", 0.1388, 0.583, 0.1497], ["C", "4e", 0.1849, 0.0764, 0.9184], ["C", "4e", 0.0993, 0.6788, 0.3038], ["C", "4e", 0.3665, 0.5925, 0.3162], ["C", "4e", 0.3504, 0.6401, 0.3923], ["H", "4e", 0.1578, 0.5466, 0.0921], ["H", "4e", 0.0813, 0.7159, 0.358], ["H", "4e", 0.2989, 0.1156, 0.5685], ["H", "4e", 0.3103, 0.0233, 0.1124], ["O", "4e", 0.4354, 0.2467, 0.3841], ["O", "4e", 0.3887, 0.6974, 0.8979], ["N", "4e", 0.4093, 0.2068, 0.4562], ["N", "4e", 0.3756, 0.0589, 0.0752], ["S", "4e", 0.1332, 0.5427, 0.7372], ["S", "4e", 0.3236, 0.1399, 0.901]], "relaxed_in": "r²SCAN+rVV10", "starting_structure": "a measured one from the Crystallography Open Database"}, "ground_state": {"method": "r²SCAN+rVV10", "program": "our DFT code", "energy_above_hull_meV_per_atom": 376, "magnetic_order": "none"}, "notes_on_the_results": {"notes": ["The remaining notes are on the crystal's structure and ground state.", "The crystal's relaxation moved far from the starting structure."]}, "run_times": {"this_property": ["Our DFT code, r²SCAN+rVV10 single point with Bader charges (68 atoms, 48 k-points): 84 s on 16 vCPUs (Intel Xeon)."]}}